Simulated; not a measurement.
{"formula": "Cd3ZnTe4", "space_group": "P-43m", "property": "refractive index and optical absorption", "method": {"name": "r²SCAN with spin–orbit coupling, by independent particles, with the shift that would give HSE06's gap without the coupling, and without excitons, local fields or phonons", "program": "dft", "known_error": "In our tests it missed 15 measured gaps of compounds of Tl, Pb or Bi by 0.4 eV on average, mostly too low, and eight refractive indices were 4% too high."}, "notes": ["Each transition is smeared by 0.1 eV, which limits how well an onset is placed.", "The onsets share the error of HSE06's gap. In our tests on 150 semiconductors to which it gave 1 to 4 eV, HSE06 missed the measured gap by 0.3 eV on average, and was up to about 1 eV too narrow in ionic ones.", "The remaining notes are on the crystal's structure and ground state.", "The gap in r²SCAN+rVV10 is typically 20 to 30% too narrow, by our tests.", "With spin–orbit coupling a gap in r²SCAN+rVV10 is usually too narrow, so it needn't be nearer the real one than the gap without."], "caution": "Some of these results are doubtful; see the notes after them.", "values": {"refractive_index_at_long_wavelengths": 2.71, "electronic_permittivity": 7.32, "refractive_index_at_589_nm": 3.03, "abbe_number": null, "onset_of_direct_absorption_at_1_per_μm_eV": 1.52, "onset_above_band_gap_eV": 0.07, "onset_of_direct_absorption_at_10_per_μm_eV": 2.8, "direct_absorption_at_589_nm_per_μm": 3.5, "efficiency_of_an_ideal_solar_cell_0.5_μm_thick_by_direct_absorption_percent": 29.4}, "structure": {"cell": {"a": 6.406}, "sites": [["Cd", "3c", 0, 0.5, 0.5], ["Zn", "1a", 0, 0, 0], ["Te", "4e", 0.2393, 0.2393, 0.2393]], "relaxed_in": "r²SCAN+rVV10", "starting_structure": "a calculated one from the Alexandria database"}, "ground_state": {"method": "r²SCAN+rVV10", "program": "dft", "energy_above_hull_meV_per_atom": 8, "magnetic_order": "none"}, "notes_on_the_results": {"notes": ["Every transition is moved up by 0.38 eV, which without the coupling would make the least direct gap 1.71 eV, as in HSE06. The coupling narrows r²SCAN's least direct gap by 0.26 eV, to 1.07 eV, which the shift makes 1.45 eV. It narrows r²SCAN's band gap by 0.26 eV, and the same change turns the 1.71 eV in HSE06 into 1.45 eV.", "Up to 8 eV, the mean ε₂, smoothed, has peaks of 16 at 5.1 eV and 8.8 at 6.4 eV.", "Light of 589 nm lies above the direct gap, so the index there is the real part of a complex one, which we haven't tested and which can change fast with the wavelength. The index rises by 0.1854 from 656 to 486 nm, for an Abbe number of 11.0, which doesn't count, since the crystal absorbs at or near those wavelengths.", "Sunlight (AM1.5G) offers 30.9 mA/cm² above the band gap of 1.45 eV, of which a film 500 nm thick on a mirror, with no reflection at its front, absorbs 27.8. With only the radiative loss of a perfect absorber with that gap, a film's efficiency would be 29.4%.", "Without the coupling, by the same functional and shift, absorption would reach 1 per μm at 1.75 eV, which is 0.04 eV above its band gap of 1.71 eV; at 589 nm the absorption would be 4.0 per μm and the index 3.03; a film's efficiency would be 26.9%."]}, "run_times": {"this_property": ["r²SCAN single point, 2 runs (8 atoms): 4 s (32 k-points) and 10 s (128 k-points) on 4 vCPUs (AMD EPYC).", "r²SCAN single point with band energies, 2 runs (8 atoms, 32 k-points): 8 s (bands at 8 k-points) and 11 s (bands at 19 k-points) on 4 vCPUs (AMD EPYC).", "HSE06 single point with band energies (8 atoms, 54 k-points, bands at 1 k-point): 33 s on 16 vCPUs (AMD EPYC).", "r²SCAN+SOC single point with band energies (8 atoms, 32 k-points, with a search for the band edges over many further k-points): 9 s on 16 vCPUs (AMD EPYC).", "r²SCAN+SOC single point with independent-particle optics (8 atoms, 54 k-points, 11,664-point k-mesh for the optics, 92 empty bands): 44 min on 16 vCPUs (AMD EPYC).", "r²SCAN single point with independent-particle optics (8 atoms, 54 k-points, 11,664-point k-mesh for the optics, 46 empty bands): 3.1 min on 16 vCPUs (AMD EPYC).", "r²SCAN single point with independent-particle optics (8 atoms, 54 k-points, 46 empty bands): 74 s on 4 vCPUs (AMD EPYC).", "Together these used 13 vCPU-hours."]}}